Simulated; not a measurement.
{"formula": "Mg3Al2Si3O12", "space_group": "Ia-3d", "property": "the thermal expansion, the Grüneisen parameter, and the volume and bulk modulus when warm", "method": {"name": "quasi-harmonic phonons, starting from the crystal as relaxed in r²SCAN", "program": "The DFT code; the learned potential PET-OMAD; the learned potential PET-MAD; the learned potential PET-OMat", "settings": {"functional": "PBEsol", "axes": false}, "run_in": "PBEsol", "by_quantity": ["bulk modulus: PBEsol, Reuss's bound at 300 K, on the crystal relaxed again in that", "Grüneisen parameter, linear thermal expansion: PBEsol, quasi-harmonic to first order, at 300 K, on the crystal relaxed again in that", "heat capacity: PBEsol, quasi-harmonic to first order, at constant pressure, with the electrons' part, if any, at 300 K, on the crystal relaxed again in that", "mean linear thermal expansion: PBEsol, quasi-harmonic to first order, on the crystal relaxed again in that"], "in_general": "Phonons at a few wavevectors are calculated with the crystal pulled and pushed, after relaxing it in the chosen functional. Grüneisen's relation gives the expansion, at the volume of 0 K. Further anharmonicity and magnetic disorder are left out. For 50 simple crystals at 300 K, PBEsol and r²SCAN were typically 5–10% off measurement, and one time in ten a quarter off (Adachi, 2009; Corruccini and Gniewek, 1961; others). The DFT code gives the forces and stresses. Our own scripts take the compliance and the phonons by finite differences, and sum over the modes. Learned potentials, on structures that they relaxed, usually guide the choice of wavevectors and swelling.", "caveats": ["Learned potentials only chose its wavevectors and screened its stability.", "Here the full approximation takes each frequency as a straight line in the strain. In our test on seven cubic crystals, a fifth to a third of its rise over the first-order value came from that simplification.", "This first-order formula was chosen here over the full quasi-harmonic one because it matched measured expansions better, and this crystal may have been among those compared."]}, "caution": "Some of these results are doubtful; see the notes after them.", "structure": {"cell": {"a": 11.449}, "sites": [["Mg", "24c", 0.125, 0, 0.25], ["Al", "16a", 0, 0, 0], ["Si", "24d", 0.375, 0, 0.25], ["O", "96h", 0.033, 0.5506, 0.3467]], "relaxed_in": "r²SCAN", "starting_structure": "a measured one from the Crystallography Open Database"}, "values": {"mean_linear_thermal_expansion_at_300_K_by_PBEsol_in_10⁻⁶/K": 10.0, "mean_linear_thermal_expansion_from_300_to_1000_K_by_PBEsol_in_10⁻⁶/K": 11.8, "mean_Grüneisen_parameter_at_300_K_by_PBEsol": 1.65, "thermal_pressure_coefficient_at_300_K_by_PBEsol_in_MPa/K": 4.83, "Reuss_bulk_modulus_at_300_K_by_PBEsol_in_GPa": "158.0 (and 166.7 at 0 K without vibrations)", "heat_capacity_at_constant_pressure_at_300_K_by_PBEsol_in_J/(K·mol_of_atoms)": 17.0, "volume_at_300_K_with_vibrations_by_PBEsol_in_Å³_per_atom": "9.57 (and 9.43 without them)", "mean_linear_thermal_expansion_at_300_K_in_the_full_quasi-harmonic_approximation_by_PBEsol_in_10⁻⁶/K": 10.8, "share_of_the_positive_part_of_the_expansion_at_300_K_that_modes_with_a_negative_Grüneisen_parameter_cancel_by_PBEsol_in_%": 0}, "notes_on_the_results": {"notes": ["Thermal expansion, quasi-harmonic to first order, in the DFT code with PBEsol, after relaxing the crystal again in that method, to 9.43 Å³ per atom. The phonons are frozen waves at one special wavevector, in a supercell of 160 atoms, with the crystal pulled and pushed by up to 0.8%. The wavevectors were chosen by the learned potentials PET-OMAD and PET-MAD, which give 10.4 and 10.1 × 10⁻⁶/K for the mean coefficient, on structures that the potentials relaxed and DFT didn't. In our tests on smaller cells such a set typically missed a denser one's mean coefficient by 1%, and one time in ten by 4%.", "At 300 K the mean linear coefficient is 10.0 × 10⁻⁶/K. The mean coefficient is 4.8 at 100 K, 8.3 at 200 K, 11.0 at 400 K, 11.5 at 500 K, 12.1 at 700 K, 12.5 at 1000 K and 12.7 at 1300 K, and averages 11.8 from 300 to 1000 K. The modes and the stiffness are kept as at 0 K, so a real crystal's coefficient usually rises further when hot.", "At 300 K the coefficient is the mean Grüneisen parameter, 1.65, times the heat capacity, 2.93 J/(K cm³), over three times the bulk modulus, 161.1 GPa by Reuss's bound, all at the volume that zero-point motion gives at 0 K. The first two multiply to the thermal pressure coefficient, by which the pressure rises at fixed volume: 4.83 MPa/K. The full quasi-harmonic approximation, which lets the crystal soften as it swells, gives 10.8 × 10⁻⁶/K, and in insulators tends to overshoot. Here the full approximation takes each frequency as a straight line in the strain. In our test on seven cubic crystals, a fifth to a third of its rise over the first-order value came from that simplification.", "The lowest third of the modes, at 212 cm⁻¹ on average and with 46% of their kinetic energy on O, have a Grüneisen parameter of 2.47, and add 6.8 × 10⁻⁶/K to the mean coefficient. For the middle third (406 cm⁻¹, 66% on O) those are 1.03 and 2.3, and for the highest (773 cm⁻¹, 68% on O) 0.86 and 1.0. In our test, a finer set of wavevectors typically moved such a parameter by under 0.1, but by up to 0.4, and a frequency by up to 6%. No mode at these wavevectors has a negative Grüneisen parameter.", "Zero-point motion changes the static crystal's volume by +0.97%, and warming to 300 K by a further +0.54%, which makes 9.57 Å³ per atom. That takes the bulk modulus from the static crystal's 166.7 GPa to 158.0. The heat capacity at 300 K is 16.8 J/(K·mol of atoms) at constant volume, and 17.0 at constant pressure.", "The calculated modes' frequencies follow, in cm⁻¹ at the volume of 0 K, with each one's Grüneisen parameter under an even pressure in brackets. At H: 4 × 114 (9.36), 2 × 115 (1.83), 2 × 125 (5.70), 6 × 128 (0.75), 6 × 140 (6.26), 4 × 150 (3.00), 4 × 179 (2.69), 6 × 201 (1.91), 6 × 210 (2.27), 6 × 239 (1.00), 6 × 241 (1.76), 2 × 248 (1.75), 2 × 267 (1.15), 6 × 271 (0.90), 4 × 271 (0.83), 6 × 275 (1.33), 2 × 277 (1.79), 6 × 302 (1.29), 4 × 304 (0.97), 6 × 312 (1.60), 6 × 330 (1.21), 4 × 348 (0.90), 6 × 356 (1.34), 6 × 374 (0.95), 2 × 380 (0.57), 6 × 400 (0.86), 4 × 413 (0.82), 6 × 423 (0.88), 6 × 444 (1.16), 2 × 445 (0.91), 6 × 473 (0.88), 6 × 475 (0.89), 2 × 498 (0.86), 4 × 506 (1.07), 6 × 510 (0.80), 6 × 522 (0.70), 4 × 583 (0.92), 6 × 594 (1.11), 2 × 608 (1.12), 6 × 614 (0.64), 6 × 642 (0.73), 4 × 829 (1.04), 6 × 842 (0.85), 4 × 863 (0.96), 6 × 864 (0.93), 6 × 870 (0.87), 6 × 886 (0.88), 2 × 916 (0.95), 6 × 946 (0.88), 2 × 979 (0.81), 6 × 1012 (0.79).", "In DFT the crystal is stable at the wavevectors that were calculated, near the volume that zero-point motion gives it, and hasn't been tested elsewhere. It is stable throughout the zone in the learned potentials PET-OMAD, PET-MAD and PET-OMat, on structures that the potentials relaxed and DFT didn't. Left out are defects, melting and other changes of phase, and any anharmonicity beyond the modes' shift with strain."], "on_the_method": {"caveats": ["The wavevectors were chosen by the learned potentials PET-OMAD and PET-MAD, which give 10.4 and 10.1 × 10⁻⁶/K for the mean coefficient, on structures that the potentials relaxed and DFT didn't. In our tests on smaller cells such a set typically missed a denser one's mean coefficient by 1%, and one time in ten by 4%.", "For the middle third (406 cm⁻¹, 66% on O) those are 1.03 and 2.3, and for the highest (773 cm⁻¹, 68% on O) 0.86 and 1.0. In our test, a finer set of wavevectors typically moved such a parameter by under 0.1, but by up to 0.4, and a frequency by up to 6%."]}}, "run_times": {"this_calculation": ["PBEsol single point, 13 runs (80 atoms): from 12 s (3×3×3 k-mesh) to 35 s (32 k-points) on 4 vCPUs (AMD EPYC), summing to 5.0 min.", "PBEsol single point, 13 runs: from 8 s (80 atoms, 4×4×4 k-mesh) to 51 s (160 atoms, 8 k-points) on 16 vCPUs, summing to 6.3 min.", "PBEsol relaxation (80 atoms, 3×3×3 k-mesh, 5 steps): 11 s on 16 vCPUs (Intel Xeon).", "The learned potential PET-OMAD, relaxation, and quasi-harmonic phonons in supercells (80-atom unit cell): 1.8 min on 16 vCPUs (Intel Xeon).", "The learned potential PET-MAD, relaxation, and quasi-harmonic phonons in supercells (80-atom unit cell): 3.0 min on 16 vCPUs (AMD EPYC).", "The learned potential PET-OMat, relaxation, and quasi-harmonic phonons in supercells (80-atom unit cell): 2.6 min on 16 vCPUs (Intel Xeon).", "Together these used 4.1 vCPU-hours."]}}